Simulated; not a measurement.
{"formula": "NiPd6Zn2", "space_group": "P4_2/mnm", "property": "orbital make-up of the electronic states", "method": {"name": "r²SCAN, with Löwdin's projections of the states", "program": "our DFT code", "known_error": "In our tests on 61 crystals, our DFT code and VASP agreed within 0.05 eV on a centre and 1 point on a share nine times in ten, but another choice of orbitals often changes a share by 10 to 60% of itself, and typically moves a centre by 0.1 eV, or by 0.3 for an early metal's d and 0.7 for a metal's p."}, "notes": ["Our DFT code projects the states on free atoms' orbitals, made orthogonal by Löwdin's method, and our own script averages over energy, so counts and shares are approximate.", "A shell's centre is the mean energy of the middle 80% of its filled states, over all its element's atoms, and its marks are the means around their 10% and 90% points. Its count includes its share of the bonds, so a formally empty shell has one too.", "In our tests against measurement (in arXiv:1505.05245 and arXiv:2007.11150), r²SCAN put the d states of Zn and Cd 1.6 to 3.2 eV too high.", "Energies are from the Fermi level, and states are counted down to −12 eV, or −17 for Zn 3d. A shell may have gaps between its marks, so its centre is a mean and needn't be a level. Weight in a distant band can pull a mark far out, and the centre too.", "Densities of states are of both spins, and are converged to about 5%, except beside narrow peaks and in dips. Those at the Fermi level are averaged over about 0.1 eV, so beside a steep edge they take in its tail.", "The rest of the states lies in shells that aren't named, such as most elements' outer s, or in no orbital, as between the atoms. Most metals' empty p shells aren't projected on, so their neighbours' counts and shares take in part of that weight.", "The remaining notes are on the crystal's structure and ground state.", "r²SCAN can give a metal moments that are too large, or that the real one lacks, and can choose the wrong order."], "values": {"filled_shells": {"Ni 3d": {"electrons_per_atom": 8.7, "centre_eV": -2.26, "lower_mark_eV": -4.2, "upper_mark_eV": -0.7}, "Pd 4d": {"electrons_per_atom": 9.5, "centre_eV": -2.67, "lower_mark_eV": -4.7, "upper_mark_eV": -0.8}, "Zn 3d": {"electrons_per_atom": 10.0, "centre_eV": -7.02, "lower_mark_eV": -7.1, "upper_mark_eV": -6.3}}, "states_at_the_fermi_level_per_eV_per_atom": 0.39, "mean_states_per_eV_per_atom_in_ranges_from_the_fermi_level": {"−1.5 to 0 eV": 1.36, "−0.3 to 0 eV": 0.55, "0 to 0.3 eV": 0.43, "0 to 1.5 eV": 0.37}, "shares_at_the_fermi_level_percent": {"Pd 4d": 48, "Ni 3d": 26, "the rest": 25}, "states_at_the_fermi_level_per_eV_per_atom_of_its_element": {"Ni 3d": 0.93, "Pd 4d": 0.28, "Zn 3d": 0.006}}, "structure": {"cell": {"a": 7.927, "c": 4.048}, "sites": [["Ni", "2a", 0, 0, 0], ["Pd", "4f", 0.3643, 0.3643, 0], ["Pd", "8i", 0.0204, 0.324, 0], ["Zn", "4g", 0.3091, 0.6909, 0]], "relaxed_in": "r²SCAN", "starting_structure": "a calculated one from the Alexandria database"}, "ground_state": {"method": "r²SCAN", "program": "our DFT code", "energy_above_hull_meV_per_atom": 13, "magnetic_order": "ferromagnetic"}, "notes_on_the_results": {"notes": ["Within 1.5 eV of the Fermi level the density of states, per eV and atom and averaged over about 0.1 eV, is highest (2.16) at −1.05 eV. Within 1.5 eV of the Fermi level it is lowest (0.24) at +1.20 eV."]}, "run_times": {"this_property": ["Our DFT code, r²SCAN single point with density of states (18 atoms, 225 k-points, 1,296-point k-mesh for the density of states, spin-polarised): 7.2 min on 16 vCPUs (Intel Xeon)."]}}